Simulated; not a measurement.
{"formula": "Y2Ni3Ge2", "space_group": "C2/m", "property": "plasma frequency and Fermi velocity", "method": {"name": "r²SCAN", "program": "The DFT code and BoltzTraP2 26.3.1", "known_error": "In our tests on 28 metals, its plasma frequencies missed the measured ones by 13% in the median and were mostly too high, most of all in the magnets Fe and FeSn, at 1.7 and 2.6 times the measured."}, "notes": ["BoltzTraP2 interpolated the bands from 514 irreducible k-points. The sums over the Fermi surface are at 300 K, without spin–orbit coupling. The plasma frequency is Drude's, unscreened. All electrons are taken to have one mean free path λ, which isn't calculated. Correlations that make electrons heavier are left out."], "values": {"plasma_frequency_eV": 3.45, "rms_fermi_velocity_1e5_m_per_s": 3.8, "resistivity_times_mean_free_path_1e-16_ohm_m2": 16.7, "lowest_plasma_frequency_eV": 2.22, "highest_plasma_frequency_eV": 4.68, "resistivity_times_mean_free_path_along_best_axis_1e-16_ohm_m2": 9.56, "resistivity_times_mean_free_path_along_worst_axis_1e-16_ohm_m2": 36.3}, "structure": {"cell": {"a": 10.181, "b": 3.831, "c": 6.567, "beta": 114.91}, "sites": [["Y", "4i", 0.3665, 0, 0.2418], ["Ni", "2a", 0, 0, 0], ["Ni", "4i", 0.1181, 0, 0.4277], ["Ge", "4i", 0.3514, 0, 0.769]], "relaxed_in": "r²SCAN", "starting_structure": "a calculated one from the Alexandria database"}, "ground_state": {"method": "r²SCAN", "program": "dft", "energy_above_hull_meV_per_atom": 106, "magnetic_order": "none"}, "notes_on_the_results": {"notes": ["The plasma frequency is 4.68 eV along b, 3.00 at 16° from the normal to the bc plane and 2.22 at 16° from c, with a root mean square of 3.45. On their own k-mesh, these sums have 0.52 states per eV and atom at the Fermi level.", "The resistivity times λ is 9.56 × 10⁻¹⁶ Ω m² along b, 21.1 at 13° from the normal to the bc plane and 36.3 at 13° from c, with a harmonic mean of 16.7."]}, "run_times": {"this_property": ["r²SCAN single point with band energies, 3 runs (7 atoms, 400 k-points): from 9 s (bands at 186 k-points) to 12 s (bands at 320 k-points) on 16 vCPUs, summing to 30 s.", "BoltzTraP2, band interpolation and Boltzmann transport, 2 runs (7 atoms, 5 bands): 4 s (514 irreducible k-points) and 5 s (186 irreducible k-points) on 4 vCPUs (AMD EPYC).", "Together these used 8.6 vCPU-minutes."]}}